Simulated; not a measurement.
{"formula": "La2Bi2OS4F", "space_group": "P-4m2", "property": "Bader charges", "method": {"name": "r²SCAN, with Bader's analysis of the density", "program": "our DFT code", "known_error": "In our tests on over 100 crystals, our DFT code's and VASP's mean charges of an element differed by 0.01 e in the median, and by about 0.3 e at most, in perchlorates, where our DFT code's match a calculation with all the electrons."}, "notes": ["Sites are numbered by element in the order of the structure's list, and are given only where an element's atoms differ by 0.05 e or more.", "A Bader charge is not an oxidation state: in a salt it's usually smaller, and in an alloy it also counts how the atoms share the space.", "Our own script averages the atoms' charges, and gives any maximum of the density on a bond between two like atoms of a non-metal or metalloid to those atoms.", "Electrons between the atoms, as in an electride, count as an atom's unless the density has a maximum there.", "The values leave out spin–orbit coupling."], "structure": {"cell": {"a": 4.078, "c": 13.278}, "sites": [["La", "2g", 0, 0.5, 0.106], ["Bi", "2g", 0, 0.5, 0.6172], ["O", "1a", 0, 0, 0], ["S", "2g", 0, 0.5, 0.3796], ["S", "2g", 0, 0.5, 0.8142], ["F", "1b", 0.5, 0.5, 0]], "relaxed_in": "r²SCAN", "starting_structure": "a calculated one from the Materials Project"}, "values": {"mean_charges_e": {"La": 2.11, "Bi": 1.13, "O": -1.34, "S": -1.08, "F": -0.82}, "charges_of_unlike_sites_e": {"S1": -0.98, "S2": -1.18}, "mean_basin_volumes_Å3": {"La": 19.3, "Bi": 23.9, "O": 13.5, "S": 27.4, "F": 11.2}}, "ground_state": {"method": "r²SCAN", "program": "our DFT code", "energy_above_hull_meV_per_atom": 56, "magnetic_order": "none"}, "run_times": {"this_property": ["Our DFT code, r²SCAN single point with Bader charges (10 atoms, 392 k-points): 36 s on 4 vCPUs (AMD EPYC)."]}}